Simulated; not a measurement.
{"formula": "C34H32CoN6O6", "space_group": "P-1", "property": "Bader charges", "method": {"name": "r²SCAN+rVV10, with Bader's analysis of the density", "program": "our DFT code", "known_error": "In our tests on over 100 crystals, our DFT code's and VASP's mean charges of an element differed by 0.01 e in the median, and by about 0.3 e at most, in perchlorates, where our DFT code's match a calculation with all the electrons."}, "notes": ["Sites are numbered by element in the order of the structure's list, and are given only where an element's atoms differ by 0.05 e or more.", "A Bader charge is not an oxidation state: in a salt it's usually smaller, and in an alloy it also counts how the atoms share the space.", "Our own script averages the atoms' charges, and gives any maximum of the density on a bond between two like atoms of a non-metal or metalloid to those atoms.", "The remaining notes are on the crystal's structure and ground state.", "Without a U, the gap in r²SCAN+rVV10 of a compound with moments on an open d shell can be several times too narrow.", "r²SCAN+rVV10 can choose the wrong magnetic order, or give one to a crystal that really has none."], "caution": "The crystal's structure or ground state is in some doubt; see the notes after the results.", "structure": {"cell": {"a": 5.93, "b": 9.436, "c": 13.469, "alpha": 91.15, "beta": 92.69, "gamma": 103.67}, "sites": [["N", "2i", 0.0199, 0.2158, 0.9553], ["N", "2i", 0.0934, 0.5236, 0.4788], ["N", "2i", 0.3294, 0.1371, 0.7475], ["H", "2i", 0.0528, 0.5921, 0.8403], ["H", "2i", 0.0256, 0.2065, 0.7462], ["H", "2i", 0.004, 0.2364, 0.5628], ["H", "2i", 0.0818, 0.87, 0.7456], ["H", "2i", 0.1963, 0.7215, 0.61], ["H", "2i", 0.3285, 0.5955, 0.1573], ["H", "2i", 0.3324, 0.8331, 0.0793], ["H", "2i", 0.3032, 0.0608, 0.8648], ["H", "2i", 0.373, 0.2826, 0.985], ["H", "2i", 0.3595, 0.9053, 0.4481], ["H", "2i", 0.3684, 0.9261, 0.9157], ["H", "2i", 0.3147, 0.1751, 0.4622], ["H", "2i", 0.3665, 0.9299, 0.2642], ["H", "2i", 0.4059, 0.53, 0.913], ["H", "2i", 0.484, 0.5636, 0.4008], ["H", "2i", 0.4004, 0.589, 0.7328], ["Co", "1a", 0, 0, 0], ["C", "2i", 0.022, 0.6943, 0.6364], ["C", "2i", 0.0421, 0.223, 0.2889], ["C", "2i", 0.0416, 0.486, 0.8718], ["C", "2i", 0.1392, 0.4295, 0.404], ["C", "2i", 0.1685, 0.6169, 0.1261], ["C", "2i", 0.1723, 0.7497, 0.0831], ["C", "2i", 0.1578, 0.1824, 0.7], ["C", "2i", 0.1451, 0.1973, 0.5977], ["C", "2i", 0.2225, 0.3155, 0.9532], ["C", "2i", 0.2402, 0.4513, 0.9127], ["C", "2i", 0.2666, 0.2603, 0.2536], ["C", "2i", 0.3326, 0.1719, 0.1699], ["C", "2i", 0.3629, 0.4676, 0.3686], ["C", "2i", 0.3191, 0.1644, 0.5423], ["C", "2i", 0.4265, 0.3828, 0.2947], ["C", "2i", 0.5, 0.8802, 0.4082], ["C", "2i", 0.5025, 0.8932, 0.3058], ["O", "2i", 0.1765, 0.063, 0.1365], ["O", "2i", 0.3055, 0.0126, 0.9295], ["O", "2i", 0.4652, 0.789, 0.8595]], "relaxed_in": "r²SCAN+rVV10", "starting_structure": "a measured one from the Crystallography Open Database"}, "values": {"mean_charges_e": {"N": -1.05, "H": 0.15, "Co": 1.45, "C": 0.22, "O": -1.27}, "charges_of_unlike_sites_e": {"N1": -1.32, "N2": -0.52, "N3": -1.32, "H1": 0.1, "H2": 0.08, "H3": 0.08, "H4": 0.1, "H5": 0.08, "H6": 0.07, "H7": 0.12, "H8": 0.62, "H9": 0.1, "H10": 0.06, "H11": 0.64, "H12": 0.08, "H13": 0.09, "H14": 0.08, "H15": 0.08, "H16": 0.08, "C1": -0.04, "C2": -0.03, "C3": -0.04, "C4": 0.36, "C5": -0.04, "C6": 0.51, "C7": 0.55, "C8": -0.04, "C9": 0.51, "C10": -0.03, "C11": -0.05, "C12": 1.74, "C13": -0.04, "C14": -0.05, "C15": -0.04, "C16": -0.04, "C17": 0.54}, "mean_basin_volumes_Å3": {"N": 14.0, "H": 5.4, "Co": 9.0, "C": 10.7, "O": 15.5}}, "ground_state": {"method": "r²SCAN+rVV10", "program": "our DFT code", "energy_above_hull_meV_per_atom": 203, "magnetic_order": "ferromagnetic", "kind_of_order_is_decided_in_this_method": false}, "notes_on_the_results": {"notes": ["The remaining notes are on the crystal's structure and ground state.", "Its volume ends 8% smaller than in the measured structure from which it began. The calculation leaves out thermal and zero-point expansion.", "The magnetic order is undecided, since the lowest states are too close to rank with confidence."]}, "run_times": {"this_property": ["Our DFT code, r²SCAN+rVV10 single point with Bader charges (79 atoms, 64 k-points, spin-polarised): 3.9 min on 16 vCPUs (AMD EPYC)."]}}